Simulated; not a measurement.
{"formula": "Cl", "space_group": "Cmce", "property": "relaxed structure and formation energy", "method": {"name": "r²SCAN+rVV10", "program": "dft", "known_error": "On crystals of molecules or chains in our tests, it missed measured formation enthalpies by 0.07 eV per atom and volumes by 3% on average. Its competing phases and elements may have used any of our builds. Put on one zero, their energies agreed within 0.13 meV per atom in nine of ten, but about one magnetic run in fifty ended in another state."}, "notes": ["The hull is built from a list of measured and predicted phases of these elements, in the same method. Most of those were relaxed by a learned potential and then loosely by DFT, which in a few left the potential's cell as it was.", "In a crystal of molecules, the gap in r²SCAN+rVV10 was typically 35 to 45% narrower than by G₀W₀ in our tests."], "structure": {"cell": {"a": 6.247, "b": 4.019, "c": 8.143}, "sites": [["Cl", "8f", 0, 0.1245, 0.1075]], "relaxed_in": "r²SCAN+rVV10", "before_relaxation": {"source": "a measured one from the Crystallography Open Database", "space_group": "Cmce", "cell": {"a": 6.223, "b": 4.456, "c": 8.178}, "sites": [["Cl", "8f", 0, 0.1219, 0.1015]]}}, "values": {"formation_energy_eV_per_atom": -0.207, "energy_above_hull_meV_per_atom": 0, "cohesive_energy_eV_per_atom": 1.52, "band_gap_eV": 2.56, "gap_is_direct": true, "least_direct_gap_eV": 2.56, "density_g_per_cm3": 2.3, "volume_Å3_per_atom": 25.55, "magnetic_order": "none", "dimensions_of_bonding": 0, "is_polar": false, "nearest_neighbours_Å": {"Cl–Cl": 2.02}, "neighbours": {"Cl": "1 Cl at 2.02 Å"}}, "measured": ["Measured at 100 K: a = 6.223 Å, b = 4.456 Å and c = 8.178 Å (Powell et al., Molecular Physics, 1984; COD 9013122). The relaxed volume is 9.8% smaller. In the measured cell, the relaxed fractional coordinates put every atom within 0.05 Å of its measured place.", "The measured melting point is 172 K (quoted by Soman and Sundararaj, The Scientific World Journal, 2015).", "Measured: cohesive energy 1.4 eV per atom (solid, 0 K).", "Measured: cohesive energy 1.39 eV per atom (solid, heat of atomization at 300 K or melting point, whichever lower).", "Measured: cohesive energy 1.4 eV per atom (solid, at melting point).", "Measured: density 2030 kg/m³ (solid, solid at low temperature).", "Measured: density 2030 kg/m³ (orthorhombic).", "Measured: density 2.09 g/cm³ (solid, 113 K, macroscopic).", "Measured: volume 27.89 Å³/atom (55 K, diffraction).", "Measured: volume 29.05 Å³/atom (diffraction).", "Measured: volume 28.35 Å³/atom (100 K, diffraction)."], "notes_on_the_results": {"notes": ["DFT reaches this structure both by itself and after a learned potential has taken the relaxation's first steps. No distortion of lower symmetry was looked for, except any that an order of spins or orbitals brings, so the crystal may be unstable against one.", "Its volume ends 10% smaller and its cell's b ends 10% shorter than in the measured structure from which it began. The calculation leaves out thermal and zero-point expansion.", "The strongest bonds, judged by their lengths, form separate Cl₂ groups, and the shortest contact between those is Cl–Cl at 3.07 Å.", "The formation energy is relative to Cl₂ molecules.", "An estimate puts this formula's other structure higher. It rests on a stored DFT result in the DFT code's r²SCAN+rVV10.", "No moments survive from a start with parallel spins.", "The band gap is direct, at Γ."]}, "run_times": {"relaxation_and_ground_state": ["r²SCAN+rVV10 single point, 2 runs (4 atoms, 108 k-points, spin-polarised): 6 s each on 4 vCPUs (AMD EPYC).", "r²SCAN+rVV10 relaxation, 4 runs (4 atoms): from 7 s (75 k-points, 7 steps) to 10 s (108 k-points, 10 steps) on 4 vCPUs, summing to 33 s.", "r²SCAN+rVV10 single point with band energies, 2 runs (4 atoms, 108 k-points): 5 s (bands at 101 k-points) and 5 s (bands at 4 k-points) on 4 vCPUs (AMD EPYC).", "Together these used 3.7 vCPU-minutes."]}}